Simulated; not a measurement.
{"formula": "Sr2VO3(PO4)", "space_group": "Cm", "property": "electronic permittivity and Born charges", "method": {"name": "HSE06 perturbation theory, with the ions held, on the structure from r²SCAN", "program": "dft", "known_error": "In our tests of HSE06 on 19 crystals without moments, the electronic permittivity was typically 2% from the measured one, and at worst 35% too low."}, "notes": ["The indices and the reflectance, at normal incidence, hold well below the gap and above the vibrations, and the polarisability is by Clausius and Mossotti's relation. A single permittivity is a mean over directions, and the single index and the reflectance follow from the mean electronic permittivity. The principal indices are listed lowest first, and the birefringence is their spread.", "Tensors have x along a and y in the plane of a and b, and a Born tensor is that of the atom at its site's listed position, with a row for each direction of the field. An element's sites are numbered in the structure's order.", "The structure's stability wasn't tested in HSE06.", "The remaining notes are on the crystal's structure and ground state.", "In our tests on thirteen oxides of pentavalent V, the gap in r²SCAN was from 13% narrower than the measured one to 30% wider, and more often wider."], "structure": {"cell": {"a": 7.415, "b": 9.676, "c": 4.862, "beta": 100.67}, "sites": [["Sr", "4b", 0, 0.1964, 0], ["V", "2a", 0.2993, 0, 0.5773], ["P", "2a", 0.7253, 0, 0.412], ["O", "2a", 0.1497, 0, 0.2742], ["O", "2a", 0.5287, 0, 0.5021], ["O", "2a", 0.8671, 0, 0.6824], ["O", "4b", 0.2346, 0.3686, 0.2395], ["O", "4b", 0.267, 0.1428, 0.7602]], "relaxed_in": "r²SCAN", "starting_structure": "a calculated one from the Open Quantum Materials Database"}, "values": {"electronic_permittivity": 2.83, "refractive_index": 1.68, "principal_refractive_indices": [1.674, 1.675, 1.697], "birefringence": 0.024, "reflectance_below_the_gap": 0.065, "electronic_polarisability_Å3_per_formula_unit": 15.5, "electronic_permittivity_tensor": [[2.88, 0, 0.01], [0, 2.8, 0], [0.01, 0, 2.81]], "born_charges_e": [{"site": "Sr", "mean": 2.64, "tensor": [[2.62, -0.1, 0.12], [-0.33, 2.74, -0.06], [0.14, -0.25, 2.57]]}, {"site": "V", "mean": 3.77, "tensor": [[3.82, 0, 0.02], [0, 3.59, 0], [-0.09, 0, 3.88]]}, {"site": "P", "mean": 3.93, "tensor": [[4.66, 0, -0.31], [0, 3.51, 0], [-0.15, 0, 3.61]]}, {"site": "O1", "mean": -1.83, "tensor": [[-1.53, 0, -1.1], [0, -1.04, 0], [-1.2, 0, -2.91]]}, {"site": "O2", "mean": -2.1, "tensor": [[-4.44, 0, 0.91], [0, -0.81, 0], [0.88, 0, -1.04]]}, {"site": "O3", "mean": -1.81, "tensor": [[-1.82, 0, -0.8], [0, -1.44, 0], [-0.57, 0, -2.17]]}, {"site": "O4", "mean": -1.82, "tensor": [[-1.67, 0.27, 0.26], [0.04, -2.14, -0.66], [0.11, -0.73, -1.64]]}, {"site": "O5", "mean": -1.81, "tensor": [[-1.3, 0.28, 0.26], [0.27, -2.51, -1.22], [0.32, -1.26, -1.62]]}]}, "ground_state": {"method": "r²SCAN", "program": "dft", "energy_above_hull_meV_per_atom": 37, "magnetic_order": "none"}, "run_times": {"this_property": ["HSE06 single point (11 atoms, 16 k-points): 7 s on 16 vCPUs (AMD EPYC).", "HSE06 DFPT permittivity and Born charges with their ground state (11 atoms, 16 k-points, further k-points of its own for the field's response): 31 s on 16 vCPUs (AMD EPYC).", "Together these used 10 vCPU-minutes."]}}